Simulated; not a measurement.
{"formula": "Li2Fe3(P2O7)2", "space_group": "P2_1/c", "property": "orbital make-up of the electronic states", "method": {"name": "r²SCAN+U (U = 2.5 eV on Fe), with Löwdin's projections of the states", "program": "our DFT code", "known_error": "In our tests on eleven compounds of Cr to Ni, VASP's U, which acts on other orbitals than our DFT code's, gave the d states 1 to 9 points more of the valence edge, in one made the lowest empty state another band's, and moved the d states' centre up by up to 0.4 eV and the anion's p down by up to 0.6 in the five where those were compared, while another choice of orbitals often changes a share by 10 to 60% of itself."}, "notes": ["Our DFT code projects the states on free atoms' orbitals, made orthogonal by Löwdin's method, and our own script averages over energy, so counts and shares are approximate.", "A shell's centre is the mean energy of the middle 80% of its filled states, over all its element's atoms, and its marks are the means around their 10% and 90% points. Its count includes its share of the bonds, so a formally empty shell has one too.", "Energies are from the valence-band top, and states are counted down to −12 eV. A shell may have gaps between its marks, so its centre is a mean and needn't be a level. Weight in a distant band can pull a mark far out, and the centre too.", "The U lowers the filled states of the shell that it acts on and raises the empty ones, so these figures depend on its size.", "The shares of the highest filled and the lowest empty state are means over any states that are degenerate with them. Those within 0.3 eV can differ, since a flatter band nearby can outweigh that state.", "The rest of the states lies in shells that aren't named, such as most elements' outer s, or in no orbital, as between the atoms. Most metals' empty p shells aren't projected on, so their neighbours' counts and shares take in part of that weight.", "The remaining notes are on the crystal's structure and ground state.", "In our tests on oxides, the gap in r²SCAN with a U missed measured ones by 0.5 eV on average, and was about as often too wide as too narrow.", "r²SCAN+U can choose the wrong magnetic order, or give one to a crystal that really has none."], "caution": "Some of these results are doubtful; see the notes after them.", "values": {"filled_shells": {"Fe 3d": {"electrons_per_atom": 6.2, "centre_eV": -3.27, "lower_mark_eV": -6.2, "upper_mark_eV": -0.4}, "P 3p": {"electrons_per_atom": 1.1, "centre_eV": -7.13, "lower_mark_eV": -10.5, "upper_mark_eV": -4.1}, "O 2p": {"electrons_per_atom": 5.1, "centre_eV": -4.79, "lower_mark_eV": -8.4, "upper_mark_eV": -2.3}}, "shares_within_0.3_eV_of_the_valence_band_top_percent": {"Fe 3d": 94, "O 2p": 5, "the rest": 1}, "shares_within_0.3_eV_of_the_conduction_band_bottom_percent": {"Fe 3d": 94, "O 2p": 3, "P 3p": 1, "the rest": 3}, "shares_of_the_highest_filled_state_percent": {"Fe 3d": 95, "O 2p": 4, "the rest": 1}, "shares_of_the_lowest_empty_state_percent": {"Fe 3d": 92, "O 2p": 3, "P 3p": 1, "the rest": 5}}, "structure": {"cell": {"a": 7.319, "b": 7.884, "c": 9.459, "beta": 109.38}, "sites": [["Li", "4e", 0.2984, 0.089, 0.8721], ["Fe", "2a", 0, 0, 0], ["Fe", "4e", 0.1959, 0.1206, 0.5227], ["P", "4e", 0.115, 0.7081, 0.8035], ["P", "4e", 0.4048, 0.0424, 0.2763], ["O", "4e", 0.0177, 0.211, 0.8607], ["O", "4e", 0.0386, 0.5823, 0.8925], ["O", "4e", 0.1499, 0.6204, 0.3783], ["O", "4e", 0.2896, 0.104, 0.1179], ["O", "4e", 0.3175, 0.6404, 0.7997], ["O", "4e", 0.3842, 0.1621, 0.3952], ["O", "4e", 0.3875, 0.494, 0.2067]], "relaxed_in": "r²SCAN+U (U = 2.5 eV on Fe)", "starting_structure": "a calculated one from the Materials Project"}, "ground_state": {"method": "r²SCAN+U", "program": "our DFT code", "energy_above_hull_meV_per_atom": 0, "magnetic_order": "antiferromagnetic"}, "notes_on_the_results": {"notes": ["What a shell has below the lowest energy that is counted, as in the 2s bands of N, O and F, is left out, so its count can be short. That limit may run through a band here, so the marks and centres of P 3p may depend on it.", "The remaining notes are on the crystal's structure and ground state.", "Learned potentials relaxed some other structures of this formula and put them higher, and DFT didn't calculate them, so one may still be lower.", "The electrons with a U may settle in several states, and this is the lowest that a search found in this cell."]}, "run_times": {"this_property": ["Our DFT code, r²SCAN+U single point with density of states (46 atoms, 48 k-points, 392-point k-mesh for the density of states, spin-polarised): 6.6 min on 16 vCPUs (AMD EPYC)."]}}